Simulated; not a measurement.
{"formula": "Cu4Au5Zn4", "space_group": "I4/m", "property": "relaxed structure and formation energy", "method": {"name": "r²SCAN", "program": "dft", "known_error": "On alloys and other crystals with few anions or none in our tests, it missed measured formation enthalpies by 0.05 eV per atom and volumes by 1.5% on average. Its competing phases and elements may have used any of our builds. Put on one zero, their energies agreed within 0.13 meV per atom in nine of ten, but about one magnetic run in fifty ended in another state."}, "notes": ["A learned potential took the relaxation's first steps, and DFT finished it. No distortion of lower symmetry was looked for, except any that an order of spins or orbitals brings, so the crystal may be unstable against one.", "The values with spin–orbit coupling rest on a further run, with no atom moved. All the others leave it out.", "The hull is built from a list of measured and predicted phases of these elements, in the same method. Most of those were relaxed by a learned potential and then loosely by DFT, which in a few left the potential's cell as it was.", "In our tests the cohesive energies of 22 transition metals missed by 0.4 eV per atom on average, and a compound carries its elements' errors in proportion.", "The states at the Fermi level are averaged over about 0.1 eV.", "A label such as Au1 counts that element's sites, in the structure's order.", "The formation energy is relative to fcc Cu, fcc Au and hcp Zn.", "Our list of phases has no other structure of this formula, so none was compared."], "structure": {"cell": {"a": 10.095, "c": 3.745}, "sites": [["Cu", "8h", 0.0741, 0.3988, 0], ["Au", "2a", 0, 0, 0], ["Au", "8h", 0.2903, 0.5582, 0], ["Zn", "8h", 0.1348, 0.7608, 0]], "relaxed_in": "r²SCAN", "before_relaxation": {"source": "a calculated one from the Alexandria database", "space_group": "I4/m", "cell": {"a": 10.224, "c": 3.804}, "sites": [["Cu", "8h", 0.073, 0.3973, 0], ["Au", "2a", 0, 0, 0], ["Au", "8h", 0.2909, 0.5551, 0], ["Zn", "8h", 0.1379, 0.7615, 0]]}}, "values": {"formation_energy_eV_per_atom": -0.136, "energy_above_hull_meV_per_atom": 21, "cohesive_energy_eV_per_atom": 3.1, "band_gap_eV": 0.0, "states_at_fermi_level_per_eV_per_atom": 0.26, "unenhanced_sommerfeld_coefficient_mJ_per_K2_per_mol_of_atoms": 0.61, "density_g_per_cm3": 13.06, "volume_Å3_per_atom": 14.68, "magnetic_order": "none", "formation_energy_with_spin_orbit_eV_per_atom": -0.145, "band_gap_with_spin_orbit_eV": 0.0, "states_at_fermi_level_with_spin_orbit_per_eV_per_atom": 0.26, "dimensions_of_bonding": 3, "is_polar": false, "nearest_neighbours_Å": {"Cu–Cu": 2.53, "Au–Zn": 2.58}, "neighbours": {"Cu": "5 Cu (1 at 2.53 and 4 at 2.59 Å), 4 Zn (1 at 2.65, 2 at 2.68 and 1 at 3.14 Å) and 3 Au (2 at 2.68 and 1 at 2.71 Å) [cuboctahedron]", "Au1": "4 Zn at 2.77 Å and 8 Au at 2.89 Å [cuboctahedron]", "Au2": "5 Zn (1 at 2.58 and 4 at 2.72 Å), 3 Cu (2 at 2.68 and 1 at 2.71 Å) and 4 Au (2 at 2.89 and 2 at 3.11 Å) [cuboctahedron]", "Zn": "6 Au (1 at 2.58, 4 at 2.72 and 1 at 2.77 Å), 4 Cu (1 at 2.65, 2 at 2.68 and 1 at 3.14 Å) and 2 Zn at 2.99 Å [cuboctahedron]"}, "lowest_mixture_of_other_formulas": [{"formula": "Cu2AuZn", "space_group": "P4/mmm", "share_of_atoms": 0.462, "formation_energy_eV_per_atom": -0.124, "structure_is_from": "Alexandria"}, {"formula": "CuAu2Zn", "space_group": "Fm-3m", "share_of_atoms": 0.308, "formation_energy_eV_per_atom": -0.153, "structure_is_from": "the Materials Project"}, {"formula": "AuZn", "space_group": "P2_13", "share_of_atoms": 0.231, "formation_energy_eV_per_atom": -0.232, "structure_is_by_analogy": true}], "energy_above_that_mixture_meV_per_atom": 21}, "notes_on_the_results": {"notes": ["The AuZn in the mixture lies 10 meV per atom below a measured form, which is in space group Pm-3m (COD 1510322).", "No lower state came from starting with parallel spins."]}, "run_times": {"relaxation_and_ground_state": ["The learned potential PET-MAD, first guess at the structure, which DFT may not use (13 atoms): 11 s on 4 vCPUs (AMD EPYC).", "r²SCAN single point, 4 runs (13 atoms): from 12 s (48 k-points, spin-polarised) to 35 s (160 k-points, spin-polarised, light settings) on 4 vCPUs (Intel Xeon), summing to 98 s.", "r²SCAN single point (13 atoms, 648 k-points): 15 s on 16 vCPUs (Intel Xeon).", "r²SCAN relaxation, 2 runs (13 atoms): 10 s (192 k-points, 6 steps) and 24 s (648 k-points, 5 steps) on 16 vCPUs (Intel Xeon).", "r²SCAN single point with band energies (13 atoms, 324 k-points, bands at 195 k-points): 20 s on 16 vCPUs (Intel Xeon).", "r²SCAN single point with density of states (13 atoms, 162 k-points, 1,296-point k-mesh for the density of states): 21 s on 16 vCPUs (Intel Xeon).", "r²SCAN+SOC single point with density of states (13 atoms, 162 k-points, 1,296-point k-mesh for the density of states): 77 s on 16 vCPUs (Intel Xeon).", "Together these used 52 vCPU-minutes."]}}